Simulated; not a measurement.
{"subject": "A step of wet etching: the Si–O bond of Si(OH)₃–OAl(OH)₂(H₂O), attacked in water by HF with H₃O⁺, with 3 further water molecules", "context": "The cluster is a free molecule that stands for one site of a silicate of Al, with no lattice to hold it. A metal starts with at most four neighbours here, fewer than it has in many solids, and so may react far more easily than its film. Its levels include its uptake of water, which is taken to be fast, so they aren't like for like with a nonmetal's. It can take up only the case's own few waters, which it shares with any second metal, so it may still have too few. The etchant is met in acidified HF. Clusters and etchants are crossed systematically, so this needn't be a workable etch, and one step's rate isn't a film's etch rate.", "cluster_smiles": "[OH][Al]([OH])(<-[OH2])[O:2][Si:1](O)(O)O", "etchant_smiles": "[FH:3].[OH3+]", "numbered_atoms": "1 is the centre, 2 leaves it, and 3 or an atom like it attacks. Protons on N, O, S and halogens are free to move, so the names are of the starting forms.", "total_charge": 1, "method": {"search": "A learned potential (OrbMol-v2), with a correction for the solvent that we fitted to DFT, searched at random for the complexes, intermediates and saddles, with protons passing directly or by way of the other molecules. It kept only paths on which the named etchant breaks the named bond, though a water may bind the centre too, and which leave the cluster's other bonds whole. So an attack by another of the molecules, on another bond or on a capping group may be faster. It also left out structures with a further bridge to a metal, which can be much lower. Most of that search ran on a quicker network that we taught to copy the potential, which then refined the lowest. A second search tried more of the waters on each metal, and other ways of sharing them and their protons, at the minima and saddles of the likelier paths, and a third did so again at those that then seemed to decide the barrier. DFT converged those that seemed clearly lower, and ωB97M-V chose among them. B3LYP-D4 binds each of a metal's ligands about 10 kJ/mol more weakly than ωB97M-V. That, and its liking for H₃O⁺, were then allowed for in choosing those forms, the paths and the side wells. All structures are closed shells, so no path by way of radicals, or of the solid's own electrons and holes, was searched.", "structures_and_vibrations": "B3LYP-D4 in PySCF, in a C-PCM continuum of water with SMD's radii (but at least 2 Å for metals), then converged the lowest candidates, followed each saddle downhill to both its ends by relaxations in short steps, and gave the vibrations, by differences of its forces. Its basis is def2-SVP on H to F, and def2-TZVP on heavier atoms without the main groups' f functions, with diffuse functions on N, chalcogens and halogens. Every structure, vibration and energy here is from DFT or beyond. ", "energies": "Final energies are single points by PySCF, in the def2-TZVPD basis with density fitting, in SMD's continuum of water at 25 °C, with SMD18's radii for Br and I and at least 2 Å for each metal. Elements past Kr have def2's scalar-relativistic core potentials, and there is no other relativity, no spin–orbit coupling and no counterpoise correction. The second continuum is C-PCM, with 1.2 times the van der Waals radii (1.32 Å for H, and at least 2.4 Å for metals) and no surface tensions. The values in a vacuum are on the same structures. There most ions with two or more negative charges don't bind their last electrons, which only the basis holds in. CCSD(T) is a composite estimate of its basis limit in a vacuum, with ωB97M-V's solvation energy added: Hartree–Fock in quadruple zeta, MP2's correlation extrapolated from triple and quadruple zeta (both by PySCF), and Psi4's DLPNO-CCSD(T) less its local MP2 in triple zeta, with its normal cut-offs, but for a tight one on pairs and looser ones on triples. The bases are jun-cc-pV(n+d)Z for H, B to F and Al to Cl, cc-pwCVnZ for the d block, and aug-cc-pwCVnZ less its highest diffuse shell for the heavier p block, with core potentials from Cu on. The d block's outer cores and the heavier p block's d shells are correlated, and other cores are frozen. On 14 small reactions of ours, the local approximation was 0.014 eV (0.6% of their mean size) from canonical CCSD(T) on average, and at most 0.04 eV (3%), and bound every complex a little too weakly.", "charges_and_bond_orders": "Charges, Wiberg's bond orders (both in intrinsic atomic orbitals) and frontier levels are ωB97M-V's in SMD. Atoms are numbered by their lines in that point's own structure, and angles are in degrees.", "free_energies": "A free energy adds to each method's energy the zero-point and thermal terms of a rigid rotor and harmonic oscillator, with Grimme's free-rotor entropy for soft modes, at 1 mol/L. Each state is the lowest arrangement that was found for it, with no symmetry number or entropy of conformers, so values are for one bond. Changes of conformer and of hydrogen bonds, the moves of protons away from an intermediate's centre or within the reactants' and products' complexes, and a metal's uptake of water are all taken to be fast.", "barriers_and_rates": "The barrier is the largest rise in free energy along the path, from the separate reactants, their complex, or any intermediate that is reached before that rise's top. B3LYP-D4, with estimated thermal terms, judges which minima off the path are so reached. But where such a minimum seemed deep enough to raise the barrier, and its way in lay within about 30 kJ/mol of that top, ωB97M-V at 25 °C settles it for all methods. Every method's barrier is along the path that is lowest by ωB97M-V, which needn't be its own lowest. Rates are Eyring's, with no tunnelling or recrossing. The continuum is that of pure water at 25 °C at every temperature, which is a rough stand-in for a hot or concentrated bath, and its own entropy is counted in the energy. Bringing molecules together costs a gas's entropy here, so a barrier from the separate reactants probably grows too fast with temperature, by roughly 15 kJ/mol in 100 K, and these rates give no reliable activation energy."}, "known_errors": "These calculations missed their check against measurements, in every method. On 31 measured rates of molecules in water, ωB97M-V's barriers are 13 kJ/mol (17%) off on average, which is over a hundredfold in rate. It orders 49 of 53 clearly different pairs of molecules' rates rightly, but its differences are about as far off as the measured ones are large. Against 19 etch rates of Si, Ge and their compounds, each taken as one site's barrier, it's 27 kJ/mol (30%) off, and orders only 16 of 21 clear pairs rightly, so it doesn't predict selectivities. Its 22 activation energies are 30 kJ/mol (51%) too low on average. No molecule tested an oxidation, fluoride's attack on Si, or any bond of Si or Ge but Si–O, and nothing tested HfO₂, ZrO₂, a low-k film or any III–V compound but AlN. For Si–O bonds, ωB97M-V's barriers are 13 kJ/mol (19%) too high on average for four methylsiloxanes with H₃O⁺ and OH⁻, but 30 (30%) too low against six etch rates of silica. In our own tests, three new searches in place of the one, with an earlier and less thorough way of following them up, moved 102 barriers by 4 kJ/mol (6%) on average, 13 of them by over 10, and by at most 26. Converging and vibrating the structures again in a triple-zeta basis on every atom moved 21 smaller cases' barriers by 1.2 kJ/mol (1.4%) on average, and by at most 4. The forces leave out the grid's response. Adding it, on a finer grid, moved 34 structures' free energies by 0.3 kJ/mol on average (0.4% of a typical barrier), and by at most 3.", "separate_reactants": {"about": "The zero of every level is the cluster alone at 1 mol/L, and the etchant together with its waters at 1 mol/L, each in the continuum. That leaves out the coming together of HF and H₃O⁺ from a dilute bath, whose free energy is +21 kJ/mol by ωB97M-V at 1 mol/L, from three waters round each. Its metal has taken up no more water there, so the other levels include any that it then binds.", "cluster": {"centre": "Si6", "centre's_charge": 1.95, "centre's_neighbours": [{"atoms": "Si6–O5", "group": "O(Al), which leaves", "length_ang": 1.6, "bond_order": 0.81, "charge": -1.08, "hydrogen_bonds_accepted": 0}, {"atoms": "Si6–O7", "group": "OH", "length_ang": 1.637, "bond_order": 0.75, "charge": -0.91, "hydrogen_bonds_accepted": 0, "angle_from_the_leaving_atom": 115}, {"atoms": "Si6–O8", "group": "OH", "length_ang": 1.662, "bond_order": 0.68, "charge": -0.89, "hydrogen_bonds_accepted": 1, "angle_from_the_leaving_atom": 104}, {"atoms": "Si6–O9", "group": "OH", "length_ang": 1.637, "bond_order": 0.75, "charge": -0.91, "hydrogen_bonds_accepted": 0, "angle_from_the_leaving_atom": 114}], "highest_filled_eV": -10.998, "lowest_empty_eV": 0.437}, "etchant_with_its_waters": {"molecules": "HF + H₃O⁺ + 3 H₂O", "highest_filled_eV": -12.274, "imaginary_modes_counted_as_real_per_cm": ["30i"]}}, "mechanism": "associative: the centre takes a new group, and the bond breaks afterwards", "lowest_path_found": [{"point": "the reactants' complex", "molecules": "AlSiH₁₃O₉²⁺ + F⁻ + 2 H₂O", "free_energy_at_25_C_kJ_per_mol": {"ωB97M-V": -69.2, "PBE0-D3(BJ)": -56.9, "r²SCAN-D4": -67.8, "LC-ωPBE-D3(BJ)": -64.1, "ωB97M-V in C-PCM": -75.3}, "energy_without_thermal_terms_by_ωB97M-V_kJ_per_mol": -155.2, "centre": "Si6", "centre's_charge": 1.93, "centre's_neighbours": [{"atoms": "Si6–O5", "group": "O(Al), which leaves", "length_ang": 1.595, "bond_order": 0.82, "charge": -1.08, "hydrogen_bonds_accepted": 0}, {"atoms": "Si6–O7", "group": "OH", "length_ang": 1.663, "bond_order": 0.67, "charge": -0.9, "hydrogen_bonds_accepted": 1, "angle_from_the_leaving_atom": 104}, {"atoms": "Si6–O8", "group": "OH", "length_ang": 1.634, "bond_order": 0.77, "charge": -0.95, "hydrogen_bonds_accepted": 0, "angle_from_the_leaving_atom": 113}, {"atoms": "Si6–O9", "group": "OH", "length_ang": 1.645, "bond_order": 0.73, "charge": -0.92, "hydrogen_bonds_accepted": 0, "angle_from_the_leaving_atom": 115}]}, {"point": "saddle 1", "what": "Between the two ends of its descents, Si6–F10 forms.", "unstable_mode_per_cm": "179i", "that_mode_mostly_changes": ["Si6–F10"], "free_energy_at_25_C_kJ_per_mol": {"ωB97M-V": -19.4, "PBE0-D3(BJ)": -1.3, "r²SCAN-D4": -17.0, "LC-ωPBE-D3(BJ)": -11.3, "ωB97M-V in C-PCM": -26.1}, "energy_without_thermal_terms_by_ωB97M-V_kJ_per_mol": -113.8, "centre": "Si6", "centre's_charge": 1.9, "centre's_neighbours": [{"atoms": "Si6–O5", "group": "O(Al), which leaves", "length_ang": 1.614, "bond_order": 0.77, "charge": -1.05, "hydrogen_bonds_accepted": 1}, {"atoms": "Si6–O7", "group": "OH", "length_ang": 1.654, "bond_order": 0.75, "charge": -0.91, "hydrogen_bonds_accepted": 0, "angle_from_the_leaving_atom": 123}, {"atoms": "Si6–O8", "group": "OH", "length_ang": 1.686, "bond_order": 0.66, "charge": -0.88, "hydrogen_bonds_accepted": 1, "angle_from_the_leaving_atom": 112}, {"atoms": "Si6–O9", "group": "OH", "length_ang": 1.704, "bond_order": 0.62, "charge": -0.9, "hydrogen_bonds_accepted": 1, "angle_from_the_leaving_atom": 99}, {"atoms": "Si6–F10", "group": "F", "length_ang": 2.165, "bond_order": 0.23, "charge": -0.67, "hydrogen_bonds_accepted": 1, "angle_from_the_leaving_atom": 85}]}, {"point": "intermediate 1", "what": "an adduct", "molecules": "AlSiH₁₃O₉F⁺ + 2 H₂O", "free_energy_at_25_C_kJ_per_mol": {"ωB97M-V": -28.9, "PBE0-D3(BJ)": -11.7, "r²SCAN-D4": -27.2, "LC-ωPBE-D3(BJ)": -21.7, "ωB97M-V in C-PCM": -34.7}, "energy_without_thermal_terms_by_ωB97M-V_kJ_per_mol": -127.1, "centre": "Si6", "centre's_charge": 1.89, "centre's_neighbours": [{"atoms": "Si6–O5", "group": "O(Al), which leaves", "length_ang": 1.637, "bond_order": 0.72, "charge": -1.06, "hydrogen_bonds_accepted": 1}, {"atoms": "Si6–O7", "group": "OH", "length_ang": 1.705, "bond_order": 0.64, "charge": -0.89, "hydrogen_bonds_accepted": 1, "angle_from_the_leaving_atom": 114}, {"atoms": "Si6–O8", "group": "OH", "length_ang": 1.675, "bond_order": 0.72, "charge": -0.91, "hydrogen_bonds_accepted": 0, "angle_from_the_leaving_atom": 123}, {"atoms": "Si6–O9", "group": "OH", "length_ang": 1.771, "bond_order": 0.53, "charge": -0.88, "hydrogen_bonds_accepted": 1, "angle_from_the_leaving_atom": 92}, {"atoms": "Si6–F10", "group": "F", "length_ang": 1.808, "bond_order": 0.42, "charge": -0.63, "hydrogen_bonds_accepted": 1, "angle_from_the_leaving_atom": 91}]}, {"point": "saddle 2", "what": "Between the two ends of its descents, H23 moves from O14 to O5 and H25 moves from O12 to O14.", "unstable_mode_per_cm": "1141i", "that_mode_mostly_changes": ["O12–H25", "O14–H25", "O5–H23", "O14–H23"], "free_energy_at_25_C_kJ_per_mol": {"ωB97M-V": -10.5, "PBE0-D3(BJ)": -1.7, "r²SCAN-D4": -21.3, "LC-ωPBE-D3(BJ)": -9.3, "ωB97M-V in C-PCM": -18.2}, "energy_without_thermal_terms_by_ωB97M-V_kJ_per_mol": -98.9, "centre": "Si6", "centre's_charge": 1.91, "centre's_neighbours": [{"atoms": "Si6–O5", "group": "O(Al), which leaves", "length_ang": 1.715, "bond_order": 0.58, "charge": -1.0, "hydrogen_bonds_accepted": 1}, {"atoms": "Si6–O7", "group": "OH", "length_ang": 1.716, "bond_order": 0.61, "charge": -0.85, "hydrogen_bonds_accepted": 2, "angle_from_the_leaving_atom": 91}, {"atoms": "Si6–O8", "group": "OH", "length_ang": 1.675, "bond_order": 0.71, "charge": -0.92, "hydrogen_bonds_accepted": 0, "angle_from_the_leaving_atom": 92}, {"atoms": "Si6–O9", "group": "OH", "length_ang": 1.7, "bond_order": 0.64, "charge": -0.87, "hydrogen_bonds_accepted": 1, "angle_from_the_leaving_atom": 91}, {"atoms": "Si6–F10", "group": "F", "length_ang": 1.754, "bond_order": 0.48, "charge": -0.66, "hydrogen_bonds_accepted": 0, "angle_from_the_leaving_atom": 178}], "other_changing_bonds": [{"atoms": "O5–H23", "length_ang": 1.289, "bond_order": 0.34}, {"atoms": "O12–H25", "length_ang": 1.243, "bond_order": 0.39}, {"atoms": "O14–H23", "length_ang": 1.15, "bond_order": 0.49}, {"atoms": "O14–H25", "length_ang": 1.182, "bond_order": 0.45}]}, {"point": "intermediate 2", "what": "an adduct", "molecules": "AlSiH₁₃O₉F⁺ + 2 H₂O", "free_energy_at_25_C_kJ_per_mol": {"ωB97M-V": -52.4, "PBE0-D3(BJ)": -31.6, "r²SCAN-D4": -44.8, "LC-ωPBE-D3(BJ)": -43.2, "ωB97M-V in C-PCM": -63.0}, "energy_without_thermal_terms_by_ωB97M-V_kJ_per_mol": -150.7, "centre": "Si6", "centre's_charge": 1.93, "centre's_neighbours": [{"atoms": "Si6–O5", "group": "OH(Al), which leaves", "length_ang": 1.802, "bond_order": 0.47, "charge": -0.86, "hydrogen_bonds_accepted": 0}, {"atoms": "Si6–O7", "group": "OH", "length_ang": 1.696, "bond_order": 0.63, "charge": -0.85, "hydrogen_bonds_accepted": 2, "angle_from_the_leaving_atom": 88}, {"atoms": "Si6–O8", "group": "OH", "length_ang": 1.663, "bond_order": 0.73, "charge": -0.92, "hydrogen_bonds_accepted": 0, "angle_from_the_leaving_atom": 88}, {"atoms": "Si6–O9", "group": "OH", "length_ang": 1.682, "bond_order": 0.67, "charge": -0.86, "hydrogen_bonds_accepted": 1, "angle_from_the_leaving_atom": 89}, {"atoms": "Si6–F10", "group": "F", "length_ang": 1.714, "bond_order": 0.51, "charge": -0.65, "hydrogen_bonds_accepted": 0, "angle_from_the_leaving_atom": 179}]}, {"point": "saddle 3", "what": "Between the two ends of its descents, Si6–O5 breaks.", "unstable_mode_per_cm": "52i", "that_mode_mostly_changes": ["O5–Si6"], "free_energy_at_25_C_kJ_per_mol": {"ωB97M-V": -22.9, "PBE0-D3(BJ)": -4.8, "r²SCAN-D4": -20.5, "LC-ωPBE-D3(BJ)": -10.8, "ωB97M-V in C-PCM": -27.8}, "energy_without_thermal_terms_by_ωB97M-V_kJ_per_mol": -115.5, "centre": "Si6", "centre's_charge": 1.99, "centre's_neighbours": [{"atoms": "Si6–O5", "group": "OH(Al), which leaves", "length_ang": 2.886, "bond_order": 0.05, "charge": -0.91, "hydrogen_bonds_accepted": 2}, {"atoms": "Si6–O7", "group": "OH", "length_ang": 1.629, "bond_order": 0.76, "charge": -0.92, "hydrogen_bonds_accepted": 0, "angle_from_the_leaving_atom": 69}, {"atoms": "Si6–O8", "group": "OH", "length_ang": 1.604, "bond_order": 0.83, "charge": -0.95, "hydrogen_bonds_accepted": 0, "angle_from_the_leaving_atom": 81}, {"atoms": "Si6–O9", "group": "OH", "length_ang": 1.658, "bond_order": 0.68, "charge": -0.88, "hydrogen_bonds_accepted": 2, "angle_from_the_leaving_atom": 76}, {"atoms": "Si6–F10", "group": "F", "length_ang": 1.612, "bond_order": 0.62, "charge": -0.59, "hydrogen_bonds_accepted": 0, "angle_from_the_leaving_atom": 171}]}, {"point": "the products' complex", "molecules": "AlH₁₀O₆⁺ + SiH₃O₃F + 2 H₂O", "free_energy_at_25_C_kJ_per_mol": {"ωB97M-V": -50.6, "PBE0-D3(BJ)": -40.4, "r²SCAN-D4": -53.9, "LC-ωPBE-D3(BJ)": -42.7, "ωB97M-V in C-PCM": -61.8}, "energy_without_thermal_terms_by_ωB97M-V_kJ_per_mol": -128.6, "centre": "Si6", "centre's_charge": 1.99, "centre's_neighbours": [{"atoms": "Si6–O5", "group": "OH(Al), which leaves", "length_ang": 3.482, "bond_order": 0, "charge": -0.91, "hydrogen_bonds_accepted": 1}, {"atoms": "Si6–O7", "group": "OH", "length_ang": 1.614, "bond_order": 0.79, "charge": -0.94, "hydrogen_bonds_accepted": 1}, {"atoms": "Si6–O8", "group": "OH", "length_ang": 1.62, "bond_order": 0.78, "charge": -0.94, "hydrogen_bonds_accepted": 1}, {"atoms": "Si6–O9", "group": "OH", "length_ang": 1.633, "bond_order": 0.76, "charge": -0.92, "hydrogen_bonds_accepted": 0}, {"atoms": "Si6–F10", "group": "F", "length_ang": 1.617, "bond_order": 0.61, "charge": -0.59, "hydrogen_bonds_accepted": 0}]}], "barrier": {"at_25_C_kJ_per_mol": {"ωB97M-V": 58.6, "PBE0-D3(BJ)": 55.6, "r²SCAN-D4": 50.8, "LC-ωPBE-D3(BJ)": 54.8, "ωB97M-V in C-PCM": 57.0}, "range_over_the_methods_kJ_per_mol": 7.8, "that_range_as_percent_of_ωB97M-V's_barrier": 13, "by_ωB97M-V_it_runs": "from the reactants' complex to saddle 2", "its_parts_by_ωB97M-V_kJ_per_mol": {"energy_in_a_vacuum": 31.8, "the_continuum": 24.5, "zero_point_energy": -7.0, "thermal_enthalpy": -7.1, "minus_T_times_entropy": 16.4}, "the_same_rise_by_the_structures'_B3LYP-D4_kJ_per_mol": 71.6}, "rates": [{"celsius": 25, "barrier_by_ωB97M-V_kJ_per_mol": 58.6, "log10_of_the_rate_per_second_with_1_mol_per_L_of_etchant_with_its_parts_together": {"ωB97M-V": 2.5, "PBE0-D3(BJ)": 3.0, "r²SCAN-D4": 3.9, "LC-ωPBE-D3(BJ)": 3.2, "ωB97M-V in C-PCM": 2.8}}, {"celsius": 80, "barrier_by_ωB97M-V_kJ_per_mol": 61.4, "log10_of_the_rate_per_second_with_1_mol_per_L_of_etchant_with_its_parts_together": {"ωB97M-V": 3.8, "PBE0-D3(BJ)": 4.3, "r²SCAN-D4": 5.1, "LC-ωPBE-D3(BJ)": 4.3, "ωB97M-V in C-PCM": 4.0}}], "net_reaction": {"about": "That bond's reaction with the neutral reagent, between separate molecules in the continuum with no explicit water, each at 1 mol/L but for water, which is pure. Against eight measured equilibria, ωB97M-V's net reactions are 28 kJ/mol (109%) too favourable for the four in which HF replaces a borate's OH, and 6 (47%) off on average for the rest. Against the NBS tables (Wagman et al., J. Phys. Chem. Ref. Data 11, Suppl. 2, 1982), ωB97M-V in SMD hydrates a lone HF 14 kJ/mol (43%) too weakly, and a water 4 kJ/mol (16%) too strongly, which by itself makes the side with HF too high.", "smiles": "F + [OH][Al]([OH])(<-[OH2])[O][Si](O)(O)O >> O[Si](O)(O)F + [OH][Al]([OH])([OH])<-[OH2]", "free_energy_at_25_C_kJ_per_mol": {"ωB97M-V": -18.2, "PBE0-D3(BJ)": -14.5, "r²SCAN-D4": -18.6, "LC-ωPBE-D3(BJ)": -15.2, "CCSD(T)": -17.7, "ωB97M-V in C-PCM": -8.9}, "energy_without_thermal_terms_by_ωB97M-V_kJ_per_mol": 1.9}, "other_saddles_or_held_points": {"about": "These are the structures' own B3LYP-D4 energies, with no thermal terms, above the reactants' complex. None is on the paths above.", "list": [{"between": ["intermediate 1", "an adduct"], "is_a_saddle": true, "energy_kJ_per_mol": 53.0, "changing_bonds_ang": ["O–H 1.23", "O–H 1.19"]}, {"between": ["the reactants' complex", "an adduct"], "is_a_saddle": true, "energy_kJ_per_mol": 80.7, "changing_bonds_ang": ["O–H 1.48", "O–H 1.06", "Si–F 2.17", "O–H 1.45", "O–H 1.05", "O–H 1.06", "O–H 1.44"]}, {"between": ["an adduct", "an adduct"], "is_a_saddle": true, "energy_kJ_per_mol": 81.0, "changing_bonds_ang": ["O–H 1.42", "O–H 1.20", "O–H 1.07", "O–H 1.23"]}, {"between": ["intermediate 2", "an adduct"], "is_a_saddle": true, "energy_kJ_per_mol": 84.1, "changing_bonds_ang": ["O–H 1.16", "O–H 1.25"]}, {"between": ["intermediate 2", "an adduct"], "is_a_saddle": true, "energy_kJ_per_mol": 87.2, "changing_bonds_ang": ["O–H 1.43", "O–H 1.17", "O–H 1.06", "O–H 1.24", "O–H 1.06", "O–H 1.45"]}]}, "starts_in_the_search": 9666, "series": ["Si(OH)₃ bound to a metal through O, in which what changes is the group that leaves", "Si(OH)₃–OAl(OH)₂(H₂O) with each etchant"], "structures_ang": {"the separate cluster": ["O 0.134 1.216 2.750", "Al 0.740 0.417 1.334", "O 2.472 0.324 1.316", "O 0.028 -1.332 1.302", "O 0.112 0.955 -0.204", "Si -0.574 0.390 -1.535", "O 0.335 0.539 -2.889", "O -0.872 -1.205 -1.175", "O -1.940 1.174 -1.977", "H -0.822 1.285 2.871", "H 2.945 0.291 2.158", "H -0.344 -1.583 0.410", "H 0.518 -2.089 1.665", "H 1.223 0.153 -2.888", "H -1.303 -1.795 -1.811", "H -2.653 1.261 -1.327"], "the reactants' complex": ["O -0.747 -0.347 1.667", "Al -0.152 0.563 0.098", "O -1.864 0.199 -0.812", "O -1.082 2.143 0.773", "O 0.594 -0.885 -0.627", "Si 0.259 -2.379 -1.072", "O -1.346 -2.328 -1.507", "O 0.548 -3.473 0.108", "O 1.049 -2.891 -2.421", "F 0.512 -2.320 2.424", "O 0.408 1.667 -1.410", "O 1.425 1.134 1.050", "O -1.351 3.704 -1.394", "O 2.602 -0.771 2.368", "H -1.083 0.153 2.425", "H -1.924 -0.741 -1.126", "H -0.676 2.592 1.532", "H -1.309 2.846 0.107", "H -1.828 -3.131 -1.753", "H 0.538 -3.104 1.037", "H 1.960 -3.203 -2.322", "H -2.686 0.398 -0.337", "H 1.933 0.408 1.551", "H -0.155 2.449 -1.641", "H 0.599 1.184 -2.230", "H -0.236 -1.173 2.023", "H 2.076 1.648 0.546", "H -2.169 3.661 -1.917", "H -1.075 4.634 -1.412", "H 3.309 -1.191 1.854", "H 1.870 -1.447 2.418"], "saddle 1": ["O -0.868 2.400 -0.064", "Al 0.206 0.979 0.718", "O 1.498 1.248 -0.673", "O -1.757 1.089 -2.163", "O -0.615 -0.338 -0.184", "Si -0.732 -1.944 -0.073", "O -2.164 -2.753 -0.255", "O 0.454 -2.601 0.928", "O -0.085 -2.349 -1.596", "F -1.631 -1.566 1.860", "O 1.121 2.401 1.708", "O -1.024 0.767 2.167", "O 1.369 -0.372 -2.697", "O 1.467 -0.213 1.635", "H -1.597 2.739 0.480", "H 1.717 2.143 -0.972", "H -1.361 0.368 -1.608", "H -1.191 1.145 -2.949", "H -2.711 -2.690 0.543", "H 1.132 -3.091 0.436", "H -0.253 -3.236 -1.944", "H 1.462 0.637 -1.484", "H -0.744 0.982 3.070", "H 1.423 2.230 2.616", "H 0.760 3.304 1.696", "H -1.269 2.106 -0.937", "H -1.351 -0.221 2.145", "H 2.238 -0.713 -2.956", "H 0.863 -1.159 -2.361", "H 2.406 -0.118 1.403", "H 1.237 -1.175 1.511"], "intermediate 1": ["O -2.296 0.663 -1.946", "Al 0.981 -0.501 -0.425", "O 2.038 0.940 -1.191", "O 0.105 -2.160 0.173", "O -0.197 0.590 0.368", "Si -1.152 0.415 1.686", "O -1.678 -1.184 1.957", "O -1.653 1.709 2.624", "O 0.239 0.152 2.751", "F -2.641 0.661 0.692", "O 2.065 -0.534 1.166", "O 2.265 -1.709 -1.284", "O 0.277 2.875 -0.904", "O -0.027 -0.583 -2.054", "H -2.466 0.669 -0.972", "H 1.507 1.793 -1.215", "H -0.597 -2.003 0.865", "H -0.302 -2.708 -0.518", "H -2.557 -1.362 1.591", "H -2.482 2.101 2.315", "H 0.056 -0.218 3.625", "H 2.879 1.145 -0.751", "H 3.050 -1.340 -1.722", "H 2.565 -1.333 1.390", "H 1.439 -0.307 1.955", "H -3.037 0.176 -2.337", "H 2.550 -2.517 -0.825", "H -0.114 2.129 -0.374", "H -0.315 2.989 -1.663", "H -0.916 -0.093 -2.069", "H 0.412 -0.453 -2.909"], "saddle 2": ["O -2.997 -0.611 0.674", "Al 0.585 -1.000 -0.397", "O 1.093 -2.485 -1.590", "O -0.897 -2.104 0.224", "O 0.135 0.431 0.645", "Si -0.340 2.056 0.371", "O -1.714 1.524 -0.508", "O -0.438 2.359 2.016", "O 1.083 2.364 -0.506", "F -0.847 3.703 0.042", "O 1.998 0.061 -1.228", "O 1.750 -1.713 0.872", "O -0.662 -0.477 -1.818", "O 1.089 -0.346 2.718", "H -3.790 -0.857 0.173", "H 2.036 -2.703 -1.681", "H -1.749 -1.594 0.414", "H -0.715 -2.644 1.009", "H -2.247 2.236 -0.892", "H -0.698 3.266 2.226", "H 1.140 3.237 -0.919", "H -2.664 0.217 0.253", "H 0.573 0.171 1.830", "H 1.791 1.035 -1.076", "H 1.536 -1.116 1.941", "H 1.752 -2.671 1.007", "H 0.696 -2.583 -2.472", "H -1.205 0.304 -1.506", "H -0.289 -0.237 -2.681", "H 1.800 0.235 3.030", "H 2.195 -0.060 -2.170"], "intermediate 2": ["O -1.450 -1.763 1.278", "Al 0.111 -1.472 0.112", "O 2.250 1.463 1.340", "O -1.007 -1.823 -1.450", "O -0.475 0.344 -0.024", "Si -0.471 1.650 -1.266", "O 1.225 1.600 -1.240", "O -1.301 2.609 -0.189", "O -1.255 0.599 -2.318", "F -0.443 2.881 -2.458", "O 1.638 -0.996 -1.031", "O 0.671 -3.161 0.250", "O -1.762 0.623 2.413", "O 1.161 -0.902 1.647", "H -1.384 -2.540 1.856", "H 3.219 1.468 1.339", "H -1.196 -0.977 -1.956", "H -0.675 -2.481 -2.081", "H 1.661 2.188 -1.875", "H -1.511 3.494 -0.521", "H -1.379 0.922 -3.222", "H 1.736 -1.480 -1.865", "H -0.899 0.655 0.807", "H 1.692 -0.025 -1.239", "H -1.701 -0.992 1.851", "H 0.002 -3.851 0.158", "H 1.986 1.616 0.404", "H -1.262 0.840 3.215", "H -2.614 1.078 2.501", "H 1.798 -1.553 1.979", "H 1.635 -0.014 1.584"], "saddle 3": ["O 0.774 0.909 2.398", "Al -0.450 0.232 1.020", "O -1.888 0.409 2.384", "O -0.289 -1.533 1.431", "O 0.861 0.215 -0.252", "Si 0.461 -1.926 -2.145", "O 1.958 -1.299 -2.286", "O 0.136 -2.729 -0.795", "O -0.724 -0.831 -2.530", "F 0.415 -3.022 -3.327", "O 3.074 0.262 1.260", "O -1.057 2.199 -2.061", "O -0.913 2.105 0.603", "O -1.920 -0.176 -0.219", "H 0.601 0.683 3.326", "H -2.127 1.286 2.728", "H -0.985 2.255 -0.386", "H 0.404 -1.753 2.067", "H 2.109 -0.639 -1.584", "H -0.007 -2.263 0.111", "H -1.261 -0.994 -3.322", "H 3.396 -0.633 1.446", "H -1.854 -0.196 3.144", "H 0.907 1.012 -0.798", "H 2.382 0.154 0.550", "H -0.814 1.300 -2.353", "H -0.422 2.787 -2.501", "H -0.296 2.773 0.943", "H -1.634 -0.437 -1.131", "H -2.565 -0.837 0.079", "H 1.728 0.685 2.200"], "the products' complex": ["O -0.320 0.884 3.037", "Al 0.062 0.833 1.068", "O 1.892 0.441 1.594", "O -0.354 -0.929 0.960", "O 0.524 1.091 -0.673", "Si 0.058 -1.938 -2.326", "O -1.096 -1.936 -1.198", "O 1.272 -0.919 -1.989", "O -0.692 -1.673 -3.752", "F 0.753 -3.396 -2.421", "O 3.039 -1.376 0.092", "O -3.066 -0.003 -0.993", "O 0.507 2.748 1.432", "O -1.798 1.372 0.854", "H 0.276 0.379 3.615", "H 2.502 1.194 1.641", "H -0.656 -1.377 1.761", "H -0.803 -1.565 -0.259", "H -0.173 -1.675 -4.571", "H 0.984 -0.054 -1.476", "H 2.927 -2.272 0.444", "H -1.226 0.674 3.319", "H 2.352 -0.278 1.054", "H -0.119 1.576 -1.207", "H 2.469 -1.340 -0.713", "H -2.431 -0.723 -1.218", "H -3.192 0.496 -1.815", "H 0.513 3.361 0.679", "H 0.100 3.212 2.182", "H -1.994 2.316 0.746", "H -2.310 0.878 0.136"]}, "run_times": ["search by a learned potential (OrbMol-v2) plus a model of solvation (31 atoms): 734 s on 32 vCPUs (AMD EPYC).", "convergence of saddles, with the descents to their ends, by B3LYP-D4 in C-PCM water, in PySCF, 13 runs (31 atoms): 389 to 1,360 s each on 16 vCPUs (AMD EPYC, Intel Xeon).", "relaxation of the lowest candidates by B3LYP-D4 in C-PCM water, in PySCF, 9 runs (31 atoms): 85 to 682 s each on 16 vCPUs (AMD EPYC, Intel Xeon).", "search by a learned potential (OrbMol-v2) plus a model of solvation, 5 runs (15 to 31 atoms): 200 to 2,645 s each on 16 vCPUs (AMD EPYC, Intel Xeon).", "vibrations by B3LYP-D4 in C-PCM water, in PySCF, 8 runs (31 atoms): 788 to 1,199 s each on 32 vCPUs (AMD EPYC).", "def2-TZVPD single points in PySCF, in four functionals in SMD water, and in ωB97M-V also in C-PCM and a vacuum, 18 runs (31 atoms): 718 to 1,195 s each on 8 vCPUs (AMD EPYC, Intel Xeon).", "relaxation of the lowest candidates by B3LYP-D4 in C-PCM water, in PySCF (16 atoms): 190 s on 8 vCPUs (AMD EPYC).", "vibrations by B3LYP-D4 in C-PCM water, in PySCF (16 atoms): 237 s on 16 vCPUs (AMD EPYC).", "relaxation of the lowest candidates by B3LYP-D4 in C-PCM water, in PySCF, 8 runs (2 to 15 atoms): 12 to 165 s each on 4 vCPUs (AMD EPYC, Intel Xeon).", "vibrations by B3LYP-D4 in C-PCM water, in PySCF, 4 runs (2 to 15 atoms): 7 to 311 s each on 4 vCPUs (AMD EPYC).", "search by a learned potential (OrbMol-v2) plus a model of solvation, 3 runs (2 to 10 atoms): 11 to 229 s each on 4 vCPUs (AMD EPYC).", "def2-TZVPD single points in PySCF, in four functionals in SMD water, and in ωB97M-V also in C-PCM and a vacuum, 5 runs (2 to 16 atoms): 11 to 324 s each on 4 vCPUs (AMD EPYC)."]}